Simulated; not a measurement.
{"formula": "NiTe", "space_group": "R3m", "property": "electric field gradients and quadrupole couplings", "method": {"name": "r²SCAN", "program": "our DFT code", "known_error": "In our tests on 74 crystals, 83 quadrupole couplings of various elements lay typically 10% from the measured ones, and within 25% four times in five, though small ones can be far off."}, "notes": ["The gradients are for atoms at rest. Vzz is the tensor's principal value of largest size. A coupling is the size of eQVzz/h, for the isotope's tabulated quadrupole moment Q (Stone, IAEA, INDC(NDS)-0833, 2021).", "Spin–orbit coupling is left out, which can move the gradients at and beside Te. In our tests it moved some heavy elements' by next to nothing, and Bi's in Bi₂Se₃ by over half.", "The gradient at Ni is less sure than the known error says. In our repeats of gradients over 0.3 × 10²¹ V/m² that passed our other checks, our DFT code's and VASP's sizes differed by over a quarter at 17 of 48 sites of Ni and 12 of 44 of Ir, against 4% of all others."], "caution": "Some of these results are doubtful; see the notes after them.", "structure": {"cell": {"a": 10.474, "c": 3.623}, "sites": [["Ni", "9b", 0.0823, 0.9177, 0], ["Te", "9b", 0.2196, 0.7804, 0.1511]], "relaxed_in": "r²SCAN", "starting_structure": "a calculated one from the Open Quantum Materials Database"}, "values": {"sites": {"Ni": {"Vzz_1e21_V_per_m2": -5.0, "asymmetry": 0.27, "Vzz_axis": "at right angles to c", "isotope": "61Ni", "quadrupole_coupling_size_MHz": 19.6, "highest_NQR_line_MHz": 9.92}, "Te": {"Vzz_1e21_V_per_m2": -2.44, "asymmetry": 0.77}}}, "ground_state": {"method": "r²SCAN", "program": "our DFT code", "energy_above_hull_meV_per_atom": 4, "magnetic_order": "none"}, "notes_on_the_results": {"notes": ["By Löwdin's projections, Ni's d orbitals hold 8.92 electrons, and dxy + dx²−y² − (dxz + dyz)/2 − dz² is −0.14, with z along the axis of Vzz. These counts move charge from anions to cations, so they compare only between sites with like neighbours, and to about 0.03 electron. A positive imbalance makes Vzz more positive, but uneven p orbitals, which aren't counted, often outweigh it.", "At Te, a coarser mesh of k-points may change the gradient by up to a quarter, or by 0.04 × 10²¹ V/m² where it is small."]}, "run_times": {"this_property": ["Our DFT code, r²SCAN single point with electric field gradients (6 atoms, 3,584 k-points): 28 s on 16 vCPUs (AMD EPYC).", "Our DFT code, r²SCAN single point with electric field gradients (6 atoms, 1,512 k-points): 65 s on 4 vCPUs (Intel Xeon).", "Our DFT code, r²SCAN single point (6 atoms, 896 k-points): 51 s on 4 vCPUs (Intel Xeon).", "Together these used 15 vCPU-minutes."]}}